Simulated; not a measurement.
{"formula": "LaFeWO6", "space_group": "Pc", "property": "magnetic ordering temperature, exchange couplings and magnons", "method": {"name": "r²SCAN linear response, with a classical Monte Carlo", "program": "The DFT code and UppASD 6.0.2"}, "notes": ["These values belong to the calculated collinear order, which may well not be the real one, and another order would have others.", "The spins are turned slightly, with all the electrons free to relax, and the energy is mapped on E = −Σ J e·e over pairs of unit vectors, so a positive J favours parallel spins.", "The response leaves out the U with which the crystal was relaxed.", "The model leaves out anisotropy, which can hold a collinear order against a small gain.", "The Curie–Weiss temperature is much rougher than an ordering temperature, and can have the wrong sign where couplings compete.", "A coupling's neighbours are the number of such pairs that an atom of its first site has, on average.", "With the same couplings, quantum spins S would have mean-field and Curie–Weiss temperatures (S + 1)/S times as large as these classical ones.", "An element's sites are numbered as they come in the structure.", "The values leave out spin–orbit coupling.", "The remaining notes are on the crystal's structure and ground state.", "In our tests on oxides, the gap in r²SCAN with a U missed measured ones by 0.5 eV on average, and was about as often too wide as too narrow.", "r²SCAN+U can choose the wrong magnetic order, or give one to a crystal that really has none."], "structure": {"cell": {"a": 5.471, "b": 5.506, "c": 9.476, "beta": 125.25}, "sites": [["La", "2a", 0, 0.2226, 0], ["Fe", "2a", 0.2465, 0.2531, 0.7495], ["W", "2a", 0.7444, 0.2577, 0.25], ["O", "2a", 0.0251, 0.0243, 0.2733], ["O", "2a", 0.4365, 0.4691, 0.2135], ["O", "2a", 0.4831, 0.0071, 0.7191], ["O", "2a", 0.5638, 0.2574, 0.0038], ["O", "2a", 0.9342, 0.2438, 0.4911], ["O", "2a", 0.9882, 0.4756, 0.7796]], "relaxed_in": "r²SCAN+U (U = 2.5 eV on Fe and 3 eV on W)", "starting_structure": "a calculated one from the Alexandria database"}, "values": {"neel_temperature_K": null, "mean_field_temperature_K": null, "curie_weiss_temperature_K": -199, "model_keeps_the_order": false, "magnon_bandwidth_meV": null, "mean_spins_with_what_they_induce_μB": {"Fe": 4.96}, "chief_couplings": [{"pair": "Fe–Fe", "distance_Å": 5.47, "neighbours": 4, "spins": "half opposed", "J_meV": -2.48}, {"pair": "Fe–Fe", "distance_Å": 5.47, "neighbours": 2, "spins": "parallel", "J_meV": -1.67}, {"pair": "Fe–Fe", "distance_Å": 5.5, "neighbours": 6, "spins": "67% opposed", "J_meV": -2.03}, {"pair": "Fe–Fe", "distance_Å": 7.74, "neighbours": 2, "spins": "opposed", "J_meV": -4.45}, {"pair": "Fe–Fe", "distance_Å": 7.76, "neighbours": 4, "spins": "opposed", "J_meV": -4.48}]}, "ground_state": {"method": "r²SCAN+U", "program": "dft", "energy_above_hull_meV_per_atom": 116, "magnetic_order": "antiferromagnetic"}, "notes_on_the_results": {"notes": ["In this calculation it is an insulator. The moments on O1 (0.10 μB), O2 (0.11 μB), O3 (0.12 μB), O4 (0.11 μB) and O6 (0.10 μB) count as induced, and not as spins. Induced moments are by Hirshfeld's partitioning.", "All of one atom's couplings add up to: Fe +26.9 meV. In such a sum each counts as positive where it favours this order. The model fades them out between 7 and 14 Å, and each sum is of the faded ones, though the chief couplings are given whole. In the model, parallel spins lie 39 meV per spin above this order, with the structure held.", "Cooling periodic samples in UppASD finds nothing that counts as another order, but minimising the model's energy in our own scripts finds a coplanar state, such as a spiral, 0.03 meV per spin below this order. That gain is 0.2% of that state's energy. In that state the Fe–Fe pairs at 5.47 Å that are opposed in this order have a mean cosine of −0.06, and the Fe–Fe pairs at 5.47 Å that are parallel in this order have a mean cosine of +0.47.", "In a classical Monte Carlo (UppASD) a sample that wasn't shaped for the lower state orders at 76 K, against 105 K in mean field. Since that state isn't the collinear order that was calculated, neither of its temperatures is given as a value. Couplings from small turns may not hold so far from the calculated order, so they suggest only that turning some spins would lower it.", "The response is on a k-mesh of 45 points, with a smearing of 0.05 eV.", "For Cr, Mn, Fe and Ni, r²SCAN's couplings are usually too strong (judging by Alaei et al., arXiv:2504.15764). Classical spins order too low, which partly hides that in the temperature."]}, "run_times": {"this_property": ["r²SCAN single point (36 atoms, 32 k-points, spin-polarised, light settings): 34 s on 16 vCPUs (Intel Xeon).", "r²SCAN single point with exchange couplings (36 atoms, 45 k-points, spin-polarised): 6.1 min on 16 vCPUs (Intel Xeon).", "UppASD, classical Heisenberg Monte Carlo temperature scan with the model's ground state and spin waves (4 spins and 172 couplings per cell, supercells of some thousands of spins): 1.7 min on 2 vCPUs (AMD EPYC).", "Together these used 1.8 vCPU-hours."]}}